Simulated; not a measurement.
{"formula": "La2MgGeO6", "space_group": "R-3", "property": "point defect", "of": {"defect": "interstitial H"}, "method": {"name": "r²SCAN supercell at one k-point, searched from several starting structures in PBEsol, corrected for its size, and set against HSE06's band edges", "program": "VASP 6.6.1, with our DFT code for the band edges and the permittivity, and pydefect 0.10.1 for the correction", "known_error": "Hydrogen's levels were 0.07 eV from measured ones on average in eight semiconductors, though in wide gaps it came out deep where a shallow state is also seen; formation energies were 0.5 eV off for Schottky and Frenkel pairs, nearly all in halides, and a like calculation of neutral oxygen vacancies was 0.8 eV off."}, "notes": ["Charges from +1 to −1 were calculated, in a supercell of 70 atoms whose images lie 9.5 Å apart. There, at one mean-value k-point, away from Γ, VASP relaxed ten defect structures with PBEsol, and then, with r²SCAN, the best at each charge that the defect held. A relaxation stops, often at its first step in the second functional, once it is predicted to gain under 4 meV more in the first or 8 meV in the second, and that gain is counted. One that runs out of steps may have up to 50 meV left. The size correction (after Kumagai and Oba) uses a static permittivity of 22 to 33 by axis.", "Only its likeliest places were calculated, so a lower one may have been missed. Only the nearest neighbours are listed, so longer bonds may be left out. HSE06 often makes so wide a gap too narrow, by a few tenths of an eV or, in the widest, by over 2 eV, so levels may lie further from one edge or both than is given, and one just inside the true gap may be missed. The edges' error also passes into the formation energies of charged states, and of those with a shallow or localised carrier.", "The remaining notes are on the crystal's structure and ground state.", "The gap in r²SCAN is typically 20 to 30% too narrow, by our tests."], "caution": "Some of these results are doubtful; see the notes after them.", "values": {"host_band_gap_eV": 6.0, "stable_charges": [1, -1], "transition_levels": [{"charges": "+1/-1", "above_valence_band_eV": 4.08, "below_conduction_band_eV": 1.92}], "formation_energy_with_fermi_level_at_valence_band_top_eV": {"+1": -1.18, "-1": 6.97}, "formation_energy_with_fermi_level_in_mid_gap_eV": 1.82, "growth_for_these_energies": {"favours_the_defect": "most", "chemical_potentials_from_elements_at_0_K_eV": {"H": -0.71}, "in_equilibrium_with": ["H₂ gas at 1000 K and 1 bar"]}}, "structure": {"cell": {"a": 5.521, "c": 13.334}, "sites": [["La", "6c", 0, 0, 0.2506], ["Mg", "3a", 0, 0, 0], ["Ge", "3b", 0, 0, 0.5], ["O", "18f", 0.0148, 0.4494, 0.2477]], "relaxed_in": "r²SCAN", "starting_structure": "a measured one from the Crystallography Open Database"}, "ground_state": {"method": "r²SCAN", "program": "our DFT code", "energy_above_hull_meV_per_atom": 0, "magnetic_order": "none"}, "notes_on_the_results": {"notes": ["Aligned by the mean electrostatic potential, HSE06's valence-band top lies 0.76 eV below r²SCAN's, and its conduction-band bottom 0.32 eV above r²SCAN's, whose gap is 4.91 eV with the supercell's settings. Unless it is said below, a deep level stays put while those edges move, so its depth changes by that edge's shift.", "The level (+1/−1) takes more than one electron at once (negative U), and there the charge 0 lies 1.03 eV higher.", "At a charge of +1, it has 1 O at 0.98 Å. At a charge of −1, it has 1 Mg at 2.01 Å, 2 La at 2.09 Å and 4 O at 2.09 to 2.43 Å, and one O atom has moved 0.7 Å away from it.", "Much of the conduction-band bottom lies on La, whose 4f levels r²SCAN misplaces, so the defect's levels are less sure than usual.", "With the Fermi level at the valence-band top, the formation energy is 3.93 eV at a charge of 0. By these runs that charge is never stable.", "H₂ is taken as no richer than at 1000 K and 1 bar, and all else is at 0 K. Steam and hydrogen's other gaseous compounds are counted only as solids at 0 K, so in a crystal that hydrogen reduces easily the true formation energy is higher. With the Fermi level less than 1.18 eV above the valence-band top its energy is below zero, so it would form until it had pushed the Fermi level back.", "The remaining notes are on the crystal's structure and ground state.", "The crystal's relaxation began in space group R3 with 10 atoms in the primitive cell, and ended within 0.03 Å of the higher symmetry of space group R-3."]}, "run_times": {"this_property": ["Our DFT code, r²SCAN single point, 2 runs (10 atoms): 4 s (80 k-points) and 6 s (7×7×7 k-mesh) on 4 vCPUs (AMD EPYC).", "Our DFT code, HSE06 single point with band energies (10 atoms, 50 k-points, bands at 3 k-points): 28 s on 16 vCPUs (AMD EPYC).", "Our DFT code, r²SCAN single point with band energies (10 atoms, 162 k-points, bands at 4 k-points): 7 s on 4 vCPUs (AMD EPYC).", "Our DFT code, r²SCAN DFPT Γ-point phonons, permittivity and Born charges with their ground state (10 atoms, 80 k-points, further k-points of its own for the field's response): 17 s on 16 vCPUs (AMD EPYC).", "pydefect, finite-size charge corrections, 10 runs: 2 to 3 s each on 4 vCPUs (AMD EPYC), summing to 21 s.", "Its runs, timed or not, include those on the perfect crystal, and any on an element, but not those behind its hull of competing phases."]}}